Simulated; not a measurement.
{"formula": "ZnGa2Se2S2", "space_group": "C2", "property": "phonon spectrum", "method": {"name": "harmonic phonons by finite displacements in r²SCAN", "program": "The DFT code for the forces and phonopy 4.13 for the dynamical matrices, with our own scripts for the force constants, their interpolation and the sums", "known_error": "In our tests of r²SCAN on insulators without moments, the highest optical frequency at Γ, without any longitudinal shift, was typically 1.3% from the measured one (91 crystals) and the entropy at 298 K 1.2% (62), with nine in ten within about 6 and 4%, but one soft polar mode was 30% too low. Those tests had phonopy's usual interpolation, and not this one, which hasn't been tested against measurement. It's least sure for the softest sound waves, which it can make too stiff or too soft, and so for the displacements, above all in layers, chains or molecules."}, "notes": ["The force constants are from frozen waves at 6 distinct wavevectors, on a superlattice that is at least 10 Å across.", "The LO–TO splitting is from Born charges and ε∞ found by perturbation theory with r²SCAN.", "The optical frequencies at Γ are without the shift of the longitudinal modes.", "The sums over the modes are given whether or not the crystal survives to each temperature, and leave out anharmonicity and thermal expansion.", "An instability between the calculated wavevectors could be missed, as could a weak one to a uniform strain.", "The Debye temperature is that of a Debye spectrum with the same mean frequency, and can lie far from the usual one, which rests on the sound waves.", "Wavevectors q are in the reciprocal axes of the conventional cell. After ≡ comes the shortest equivalent one.", "The remaining notes are on the crystal's structure and ground state.", "The gap in r²SCAN is typically 20 to 30% too narrow, by our tests."], "structure": {"cell": {"a": 7.623, "b": 10.638, "c": 5.431, "beta": 134.11}, "sites": [["Zn", "2a", 0, 0, 0], ["Ga", "2a", 0, 0.4975, 0], ["Ga", "2b", 0, 0.7401, 0.5], ["Se", "4c", 0.2324, 0.3619, 0.4951], ["S", "4c", 0.2434, 0.6241, -0.0026]], "relaxed_in": "r²SCAN", "starting_structure": "a calculated one from the Open Quantum Materials Database"}, "values": {"has_imaginary_modes": false, "highest_frequency_cm-1": 367, "optical_frequencies_at_gamma_cm-1": [88, 100, 101, 114, 133, 137, 191, 195, 209, 234, 241, 252, 260, 263, 318, 322, 339, 343], "highest_longitudinal_frequency_at_gamma_cm-1": 367, "frequencies_at_zone_boundary_cm-1": {"q = (0, 0, 1/2)": [53, 61, 79, 79, 87, 89, 107, 110, 173, 195, 197, 212, 213, 242, 260, 264, 276, 315, 330, 342, 344], "q = (1/2, 1/2, 0)": [54, 74, 84, 90, 97, 100, 118, 121, 140, 175, 201, 211, 219, 240, 249, 267, 273, 322, 334, 345, 350], "q = (1/2, 1/2, 1/2)": [55, 75, 82, 94, 96, 103, 111, 124, 139, 180, 191, 213, 221, 238, 246, 268, 280, 317, 328, 347, 356], "q = (1, 0, 1/2)": [57, 64, 64, 73, 76, 97, 114, 137, 139, 189, 197, 224, 234, 245, 251, 253, 264, 311, 336, 339, 356], "q = (1, 0, 0) ≡ (0, 1, 0)": [67, 75, 76, 86, 89, 95, 102, 124, 128, 173, 197, 218, 234, 238, 252, 276, 276, 323, 328, 338, 366]}, "dispersion_cm-1": {"(ζ, 0, 0)": {"ζ = 0": [0, 0, 0, 88, 100, 103, 115, 133, 137, 191, 199, 209, 234, 248, 255, 263, 267, 322, 336, 343, 351], "ζ = 1/4*": [42, 43, 55, 85, 98, 106, 116, 121, 143, 185, 200, 211, 226, 245, 250, 266, 269, 323, 335, 344, 350], "ζ = 1/2*": [64, 70, 75, 84, 98, 107, 117, 119, 142, 175, 202, 212, 218, 239, 251, 267, 272, 322, 336, 345, 348], "ζ = 3/4*": [69, 74, 79, 86, 90, 99, 110, 126, 132, 174, 199, 212, 226, 240, 254, 270, 273, 318, 338, 340, 356], "ζ = 1": [67, 75, 76, 86, 89, 95, 102, 124, 128, 173, 197, 218, 234, 238, 252, 276, 276, 323, 328, 338, 366]}, "(0, ζ, 0)": {"ζ = 0": [0, 0, 0, 88, 100, 101, 114, 133, 142, 193, 195, 213, 241, 243, 252, 259, 267, 318, 330, 339, 367], "ζ = 1/4*": [22, 22, 32, 88, 99, 100, 112, 132, 140, 191, 196, 214, 240, 241, 252, 262, 269, 320, 329, 339, 366], "ζ = 1/2*": [42, 43, 62, 89, 95, 96, 106, 130, 135, 185, 197, 215, 237, 239, 253, 268, 272, 323, 327, 338, 366], "ζ = 3/4*": [59, 60, 84, 86, 90, 93, 99, 128, 129, 177, 197, 217, 234, 238, 252, 274, 275, 324, 326, 338, 366], "ζ = 1": [67, 75, 76, 86, 89, 95, 102, 124, 128, 173, 197, 218, 234, 238, 252, 276, 276, 323, 328, 338, 366]}, "(0, 0, ζ)": {"ζ = 0": [0, 0, 0, 88, 100, 103, 115, 133, 137, 191, 204, 209, 234, 251, 259, 263, 265, 319, 322, 343, 357], "ζ = 1/8*": [24, 33, 42, 87, 94, 106, 115, 123, 147, 187, 200, 213, 230, 252, 258, 261, 267, 316, 326, 343, 356], "ζ = 1/4*": [43, 62, 73, 79, 89, 99, 111, 114, 160, 180, 199, 213, 224, 251, 257, 263, 270, 314, 329, 342, 353], "ζ = 3/8*": [52, 71, 77, 83, 86, 87, 104, 113, 171, 182, 206, 207, 218, 245, 259, 264, 274, 314, 330, 342, 348], "ζ = 1/2": [53, 61, 79, 79, 87, 89, 107, 110, 173, 195, 197, 212, 213, 242, 260, 264, 276, 315, 330, 342, 344]}}, "density_of_states": {"bin_width_cm-1": 20, "percent_of_modes": [0, 1, 4, 8, 13, 9, 5, 2, 2, 7, 7, 6, 8, 9, 0, 4, 7, 8, 1]}, "mean_frequency_cm-1": 193, "mean_frequency_by_element_cm-1": {"Zn": 144, "Ga": 181, "Se": 159, "S": 262}, "debye_temperature_of_the_mean_frequency_K": 369, "widest_gap_cm-1": 29, "branch_groups": [{"branches": 17, "range_cm-1": [0, 282], "kinetic_energy_percent": {"Se": 35, "Ga": 31, "Zn": 17, "S": 17}}, {"branches": 4, "range_cm-1": [311, 367], "kinetic_energy_percent": {"S": 79, "Ga": 19}}], "zero_point_energy_meV_per_atom": 35.8, "vibrational_free_energy_meV_per_atom": {"50 K": 35, "100 K": 32, "200 K": 14, "298 K": -14, "600 K": -142, "1000 K": -371}, "vibrational_entropy_J_per_K_mol_atoms": {"50 K": 3.6, "100 K": 10.7, "200 K": 23.0, "298 K": 31.8, "600 K": 48.4, "1000 K": 61.0}, "isochoric_heat_capacity_J_per_K_mol_atoms": {"50 K": 6.8, "100 K": 14.1, "200 K": 20.8, "298 K": 22.9, "600 K": 24.4, "1000 K": 24.7}, "isochoric_specific_heat_at_298_K_J_per_g_K": 0.375, "mean_on_site_force_constant_N_per_m": {"Zn": 100, "Ga": 172, "Se": 143, "S": 146}, "rms_displacement_along_one_axis_at_298_K_Å": {"Zn": 0.109, "Ga": 0.097, "Se": 0.096, "S": 0.097}, "rms_displacement_along_one_axis_at_0_K_Å": {"Zn": 0.048, "Ga": 0.043, "Se": 0.042, "S": 0.051}, "rms_displacement_by_axis_at_298_K_Å": {"Zn": {"a": 0.105, "b": 0.113, "c": 0.108}, "Ga": {"a": 0.096, "b": 0.094, "c": 0.098}, "Se": {"a": 0.097, "b": 0.097, "c": 0.093}, "S": {"a": 0.091, "b": 0.097, "c": 0.099}}}, "ground_state": {"method": "r²SCAN", "program": "dft", "energy_above_hull_meV_per_atom": 6, "magnetic_order": "none"}, "notes_on_the_results": {"notes": ["For the interpolation, each force constant, apart from the dipoles' part, which is summed by Ewald's method, is shared among its pair's periodic images, with weights that fall as the seventh power of their distance, and the shares are then adjusted to meet Born and Huang's conditions of rotational invariance and zero stress. That leaves the modes at the superlattice's own wavevectors as they were calculated.", "The zone's boundary is listed only where a wave doubles the cell. The softest mode there has 43% of its kinetic energy on Se, 34% on Ga and 17% on Zn.", "The dispersion's lines are in the reciprocal axes of the conventional cell, and run from Γ up to the wave that doubles the primitive cell. A point with * is interpolated, which is least sure for the lowest branches, and can make a real mode imaginary, or an imaginary one real. At ζ = 0 the longitudinal modes have their shift for that direction."]}, "run_times": {"this_property": ["r²SCAN single point, 103 runs: from 14 s (7 atoms, 128 k-points) to 38 s (14 atoms, 64 k-points) on 4 vCPUs (AMD EPYC), summing to 48 min.", "r²SCAN DFPT permittivity and Born charges with their ground state (7 atoms, 96 k-points, further k-points of its own for the field's response): 28 s on 16 vCPUs (AMD EPYC).", "phonopy, phonon spectrum and thermal properties from given force constants (7 atoms): 3 s on 4 vCPUs (Intel Xeon).", "phonopy, phonon spectrum and thermal properties from given force constants (7 atoms): 13 s on 1 vCPU (Intel Xeon).", "phonopy, phonon density of states from given force constants (7 atoms): 6 s on 1 vCPU (Intel Xeon).", "phonopy, phonon dispersion from given force constants (7 atoms): 1 s on 1 vCPU (Intel Xeon).", "Together these used 3.4 vCPU-hours."]}}